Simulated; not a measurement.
{"series": "A surface atom desorbs with its end groups (the surface: Si(100)-(2×1), with one X on each dimer atom; the site: 1; the atom's end groups: X₂; the atom's bonds to the solid: 2; the earlier steps: 1 × X₂; the atom's replaced neighbours: 1 Ge; what leaves with it: X₂)", "what_changes": "the halogen X", "about": "These values are gathered from the members' own records, and the series may have further members that aren't given here. A pair of members is compared in the methods that have both. The methods disagree on it if two put it in opposite orders, each by more than any stated margin, and it's otherwise too close to tell if one is within that margin. Signs are counted likewise. A percentage is null where the mean size is within the margin. Agreement between methods doesn't show that they're right.", "quantities": [{"quantity": "the reaction energy, in eV", "methods_and_checks": [{"for": ["F"], "about": "Plane-wave PAW DFT on slabs in the DFT code, with no zero-point terms. A learned potential proposed the structures, r²SCAN+rVV10 converged them, and any other method is a single point on those. Against seven measured activation energies of eliminations from silanes, halodisilanes and germanes in the gas, r²SCAN+rVV10 with zero-point terms was off by 0.18 eV on average (8%), and missed our mark on the changes between like reactions (0.28 eV off, or about 100% of their mean size). On those molecules ωB97M-V (7%) and CCSD(T) (5%) met our marks. Taking SiF₂, SiCl₂, GeCl₂ or GeBr₂ out of a whole dimer on a perfect (100) terrace needed about twice the energy that their measured desorption temperatures imply (2.1 eV or 93% more, for an assumed prefactor of 10¹⁴ per second), which missed our mark, so a real face probably loses them by another route. RPBE has no dispersion term, so can put a state that dispersion binds, as it does a large adsorbed molecule, far too high. The methods' agreement is therefore also counted without it. A value “on a cluster” is a hybrid's on the slab, corrected to the named method on a cluster that is cut from it, and so isn't independent of that hybrid's."}, {"for": ["Cl"], "about": "Plane-wave PAW DFT on slabs in the DFT code, with no zero-point terms. A learned potential proposed the structures, r²SCAN+rVV10 converged them, and any other method is a single point on those. Against seven measured activation energies of eliminations from silanes, halodisilanes and germanes in the gas, r²SCAN+rVV10 with zero-point terms was off by 0.18 eV on average (8%), and missed our mark on the changes between like reactions (0.28 eV off, or about 100% of their mean size). On those molecules ωB97M-V (7%) and CCSD(T) (5%) met our marks. Taking SiF₂, SiCl₂, GeCl₂ or GeBr₂ out of a whole dimer on a perfect (100) terrace needed about twice the energy that their measured desorption temperatures imply (2.1 eV or 93% more, for an assumed prefactor of 10¹⁴ per second), which missed our mark, so a real face probably loses them by another route. RPBE has no dispersion term, so can put a state that dispersion binds, as it does a large adsorbed molecule, far too high. The methods' agreement is therefore also counted without it."}], "members": [{"member": "F", "r²SCAN+rVV10": 3.15, "HSE06-D3(BJ)": 3.12, "rev-vdW-DF2": 2.43, "RPBE": 1.73, "ωB97M-V on a cluster": 2.95}, {"member": "Cl", "note": "Its own record lists a doubt. Its layer is crowded, and the value includes that strain or its relief.", "r²SCAN+rVV10": 1.46, "HSE06-D3(BJ)": 1.67, "rev-vdW-DF2": 1.03, "RPBE": -0.43}], "agreement": {"margin": 0.03, "all methods but RPBE and ωB97M-V on a cluster": {"on_each_member's_sign": {"agree": 2, "disagree": 0}, "on_each_pair's_order": {"agree": 1, "disagree": 0}}, "all methods": {"on_each_member's_sign": {"agree": 1, "disagree": 1}, "on_each_pair's_order": {"agree": 1, "disagree": 0}}, "HSE06-D3(BJ) against r²SCAN+rVV10": {"on_each_member's_sign": {"agree": 2, "disagree": 0}, "on_each_pair's_order": {"agree": 1, "disagree": 0}, "mean_difference": 0.09, "mean_absolute_difference_as_percent_of_the_mean_size": 5.2, "mean_absolute_difference_in_changes_between_members_as_percent_of_their_mean_size": 14.2}, "rev-vdW-DF2 against r²SCAN+rVV10": {"on_each_member's_sign": {"agree": 2, "disagree": 0}, "on_each_pair's_order": {"agree": 1, "disagree": 0}, "mean_difference": -0.575, "mean_absolute_difference_as_percent_of_the_mean_size": 24.9, "mean_absolute_difference_in_changes_between_members_as_percent_of_their_mean_size": 17.2}, "RPBE against r²SCAN+rVV10": {"on_each_member's_sign": {"agree": 1, "disagree": 1}, "on_each_pair's_order": {"agree": 1, "disagree": 0}, "mean_difference": -1.65, "mean_absolute_difference_as_percent_of_the_mean_size": 71.8, "mean_absolute_difference_in_changes_between_members_as_percent_of_their_mean_size": 27.8}}}]}